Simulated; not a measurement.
{"material": "amorphous Hf₇₆La₁₆Si₈ oxynitride with 44% N", "nominal_atomic_percent": {"Hf": 29.53, "La": 6.22, "N": 26.9, "O": 34.24, "Si": 3.11}, "how_its_cells_were_made": "The learned potential PET-MAD-S 1.6 cooled 6 melts of about 100 atoms (starting temperature 4300 to 4500 K) at 94 to 99 K/ps, with its pressure corrected to DFT's, to 45% of their starting temperature, and then to 300 K in a few ps. VASP, in r²SCAN+rVV10 without spin, then relaxed each glass's atoms and volume at 0 K. Springs kept the hot anions from pairing. So fast a quench leaves more disorder than a real glass has, and the composition may really crystallise or unmix.", "cell": "Number 1 of 6. One cell's values scatter about the glass's.", "atoms_in_the_cell": {"Hf": 29, "La": 6, "N": 26, "O": 34, "Si": 3}, "structure": {"method": "A learned potential's quench, last relaxed in r²SCAN+rVV10 by our DFT code.", "cubic_cell_side_angstrom": 10.972, "positions_angstrom": {"Hf": [[1.52, 4.32, 9.36], [2.54, 8.21, 8.78], [7.77, 5.3, 8.25], [3.95, 2.59, 0.97], [8.76, 7.08, 0.53], [0.41, 10.41, 3.44], [0.46, 6.41, 3.4], [1.45, 6.33, 6.59], [4.69, 5.24, 8.85], [0.57, 1.72, 1.03], [6.35, 2.52, 9.34], [5.97, 1.1, 5.27], [3.05, 6.09, 0.35], [4.16, 10.02, 2.83], [5.74, 8.09, 0.02], [6.28, 6.89, 3.04], [1.11, 8.5, 0.97], [7.14, 2.08, 2.19], [8.72, 6.1, 5.15], [3.4, 10.69, 10.66], [10.6, 6.95, 9.07], [3.39, 5.21, 3.29], [9.35, 3.63, 10.52], [5.15, 10.68, 8.07], [6.37, 4.1, 4.68], [7.77, 9.69, 3.25], [2.08, 1.98, 3.89], [6.32, 4.65, 0.92], [2.86, 9.86, 5.8]], "La": [[9.8, 2.44, 5.23], [0.65, 0.45, 8.42], [5.39, 7.58, 6.02], [3.38, 2.51, 7.08], [9.92, 9.08, 6.2], [8.92, 10.37, 10.97]], "N": [[0.71, 8.06, 7.72], [7.47, 2.3, 4.23], [4.22, 7.14, 9.92], [6.41, 4.69, 9.87], [6.82, 0.77, 7.06], [3.36, 4.24, 10.48], [7.52, 7.93, 4.48], [3.09, 10.1, 8.14], [10.07, 4.68, 4.06], [7.78, 4.7, 6.2], [0.26, 1.64, 3.09], [8.65, 7.23, 7.62], [5.08, 5.81, 4.4], [2.06, 6.39, 2.13], [2.52, 10.94, 3.78], [6.93, 6.59, 1.06], [4.3, 0.28, 6.18], [9.22, 5.6, 9.99], [8.45, 3.64, 1.47], [1.44, 6.68, 10.16], [2.87, 3.31, 2.54], [6.02, 2.52, 0.39], [0.4, 8.43, 2.92], [7.56, 8.27, 10.07], [9.74, 0.97, 7.23], [7.62, 5.35, 3.41]], "O": [[1.7, 9.62, 10.18], [4.59, 1.27, 9.25], [2.83, 5.05, 7.76], [6.33, 8.98, 7.74], [7.67, 0.83, 9.45], [5.15, 9.85, 10.16], [0.37, 3.67, 0.01], [4.66, 5.79, 1.7], [10.13, 1.47, 10.61], [1.5, 2.53, 8.57], [1.97, 5.66, 4.73], [8.32, 3.3, 8.82], [0.27, 5.3, 7.95], [1.45, 2.49, 5.65], [0.86, 10.24, 5.65], [5.6, 3.49, 2.59], [4.84, 2.8, 5.19], [9.4, 10.39, 4.19], [5.98, 6.22, 7.75], [0.39, 10.58, 1.31], [4.3, 0.58, 1.42], [4.0, 8.8, 4.47], [5.73, 8.72, 2.05], [8.61, 8.74, 1.75], [7.9, 0.29, 1.82], [5.24, 3.5, 7.91], [10.35, 8.29, 10.71], [3.12, 9.19, 1.22], [9.9, 5.98, 1.89], [5.99, 10.75, 3.72], [3.06, 7.67, 6.77], [10.71, 6.9, 5.4], [2.32, 1.46, 0.1], [8.7, 9.84, 8.23]], "Si": [[7.73, 8.45, 8.42], [8.27, 0.54, 7.91], [9.06, 4.75, 2.69]]}}, "density": {"method": "The volume that VASP's r²SCAN+rVV10 gave after the learned potential's quench.", "known_error": "It was 4% from the measured density (root mean square) in 45 oxide glasses and dense films.", "g_per_cm3": 8.8}, "thermal_conductivity": {"method": "Calculated by the harmonic theory of Allen and Feldman, in r²SCAN+rVV10 without spin, by our plane-wave PAW DFT code. That relaxed the cell's atoms again at its volume, to 0.003 eV/Å, and found its force constants by perturbation theory, at 500 eV and Γ. They were interpolated to 4×4×4 wavevectors, with the long-ranged forces of the Born charges. A mode's diffusivity sums its couplings to the others by the heat flux, and we gave that sum's delta function a Gaussian's standard deviation of 1.1 meV, which is four spacings of the lower half of the modes. The modes have Bose–Einstein statistics, and the structure is frozen at every temperature. Anharmonicity, the long free paths of sound waves, any electrons' heat and a film's interfaces are left out.", "known_error": "It usually reads low, and it failed its check on films. For about 55 bulk oxide glasses at room temperature, it gave a median 0.8 of the measured value, and 0.65 to 1.1 for eight in ten. About a quarter of those were measured as diffusivities, which we multiplied by our own heat capacities. For 19 oxide and nitride films the median was 0.8 too, but that range was 0.5 to 1.6, and it predicted the changes between one laboratory's films no better than assuming none. In–Zn and In–Ga–Zn oxides read 0.45 to 0.75, and no oxide of Hf or Zr could be checked. Other temperatures are nearly unchecked, and the cold values can be much lower still, as Si₃N₄'s was at 100 K.", "at_300_k_w_per_m_k": 0.77, "along_x_y_and_z_at_300_k_w_per_m_k": [0.741, 0.753, 0.814], "by_temperature_w_per_m_k": {"100 K": 0.402, "150 K": 0.537, "200 K": 0.64, "250 K": 0.716, "300 K": 0.77, "400 K": 0.837, "500 K": 0.874, "600 K": 0.897}}, "dielectric_response": {"method": "Perturbation theory in r²SCAN+rVV10 by our DFT code, on a shifted 2×2×2 mesh, with the ions' part from the harmonic modes at Γ. One soft mode can dominate that part in a cell.", "known_error": "These weren't themselves checked against measurements. In 356 oxide cells both constants were a median 2% above those of a method in VASP, whose static constant erred by about 25% against measured oxides. That one was 1.6 to 1.8 times too high for five of nine films with much La or Zr, and only 0.4 to 0.6 of the four highest measured constants, those of Nb₂O₅, SrTa₂O₆, LaLuO₃ and a bismuth borate.", "electronic_dielectric_constant": 5.45, "static_dielectric_constant": 26.3, "mean_born_charges_e": {"Hf": 4.7, "La": 4.44, "N": -3.17, "O": -2.66, "Si": 3.33}}, "run_times": ["r²SCAN+rVV10 relaxation, perturbation theory with a field and Allen–Feldman sums in our DFT code (98 atoms): 853 s on 16 vCPUs (AMD EPYC)."]}